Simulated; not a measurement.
{"material": "R-3m As(0001) on I4/mmm TaNi₂(110)", "family": "joints between two conductors", "design": {"substrate": "TaNi2", "film": "As", "fit": 1}, "method": "One abrupt interface between two stoichiometric slabs in vacuum, at 0 K, with the film strained to the substrate. Indices are on the axes of each space group's standard setting. Each crystal was relaxed beforehand in r²SCAN+rVV10 in VASP. The learned potential PET-MAD ranked its faces and endings, and with D3 chose the arrangement, and but for magnetic metals and some other magnets set the film's thinning and inner displacements and each slab's far face, which DFT holds as they are. r²SCAN+rVV10 in our DFT code (PAW, 480 eV, dipole correction) relaxed up to 6 Å on each side of the interface, and the same atoms of each slab alone, for up to three pairs of endings. The values are those of the pair with the highest work of separation less the cost of its two cuts, which is the potential's less what the bare slabs gain in DFT.", "check_against_measurements": {"summary": "The works were compared with published values for 30 pairs. The 6 pairs of solid elements, whose values rest on estimated surface energies, were 0.27 J/m² off (root mean square), but the 24 of a metal on a carbide, nitride or boride, mostly measured as liquid drops and then raised by 28% (the median by which the solid metals' calculated surface energies exceed their liquids' measured surface tensions), were 1.3 J/m² too high on average, and their differences hardly beat predicting none (1.15 against 1.26 J/m²). The work functions of 41 faces, nearly all of elements, were 0.31 eV off, and 0.11 eV too low on average. Works between other compounds, and the distance, are unchecked. About a fifth of the library was added after this comparison: most of its magnets, ordered alloys and semimetals, every crystal of over 24 atoms, and those with Pr, Nd or a noble gas.", "properties": {"work of separation": {"bar": "missed, with an error in a change of 1.18 J/m², against a bar of 0.45 and 1.44 for predicting no change", "least_change_taken_as_resolved": "1.45 J/m²"}, "contact potential": {"bar": "missed, with an error in a change of 0.41 eV, against a bar of 0.30 and 0.82 for predicting no change", "least_change_taken_as_resolved": "0.45 eV"}}}, "warnings": ["Nothing tests how far the two crystals would react in time, or whether this interface could be grown. Other faces, endings or oxygen contents can give very different values."], "caution": "Some of these results are doubtful; see the notes after them.", "substrate": {"formula": "TaNi2", "space_group": "I4/mmm", "lattice_lengths_A": [3.135, 3.135, 7.807], "face": "(110)", "cells_in_the_ending": 1, "outer_planes_before_relaxing": "TaNi₂, TaNi₂ at 2.2 Å", "on_the_relaxed_bare_face": "each element's outermost atom lies at a depth of 0.0 Å for Ta and 0.1 Å for Ni", "bare_work_function_eV": 4.9}, "film": {"formula": "As", "space_group": "R-3m", "lattice_lengths_A": [3.765, 3.765, 10.711], "face": "(0001)", "cells_in_the_ending": 1, "outer_planes_before_relaxing": "As, As at 1.3 Å", "note": "The lattice lengths are the unstrained crystal's, and the bare levels the strained film's.", "bare_work_function_eV": 4.71}, "fit": "4 cells of As(0001) on 3 of TaNi₂(110), with [11-20] along [3-3-1], in 51.9 Å² and 86 atoms; the film is strained by +3.7% and +2.0% in the plane and −5.9% along its normal", "values": {"work_of_separation_J_per_m2": 1.97, "shortest_distance_across_A": 2.31, "contact_potential_eV": -0.19}, "standard_errors": {}, "definitions": {"work_of_separation_J_per_m2": "The energy to part the interface into two relaxed slabs, with the film still strained.", "shortest_distance_across_A": "The shortest distance between an atom of the substrate and one of the film.", "contact_potential_eV": "The film's work function less the substrate's, on the bare faces that join."}, "search": ["the learned potential PET-MAD, with D3's dispersion, relaxed 32 placings, and has a work of separation of 2.24 J/m² for this one", "TaNi₂ ends, before relaxing and in one cell of its face, in TaNi₂, TaNi₂ at 2.2 Å", "As ends, before relaxing and in one cell of its face, in As, As at 1.3 Å"], "other_endings": [], "bonding": "shortest distance across 2.31 Å (As–Ni, the film's atom first); contacts within 1.17 times their covalent radii and 0.7 Å of both atoms' shortest: As–Ni 7.7 per nm² at 2.31–2.39 Å, As–Ta 11.6 per nm² at 2.63–2.93 Å", "structure": {"cell_A": [[-6.65, -3.903, 0.0], [6.65, -3.903, 0.0], [0.0, 0.0, 38.4]], "symbols": "Ta Ni Ni Ta Ni Ni Ta Ni Ni Ta Ni Ni Ta Ni Ni Ta Ni Ni Ta Ni Ni Ta Ni Ni Ta Ni Ni Ta Ni Ni Ta Ni Ni Ta Ni Ni Ta Ni Ni Ta Ni Ni Ta Ni Ni Ta Ni Ni Ta Ni Ni Ta Ni Ni As As As As As As As As As As As As As As As As As As As As As As As As As As As As As As As As", "substrate_atoms": 54, "positions_from_the_learned_potential_A": [[-0.0, -3.9, 7.0], [-0.0, -1.28, 7.07], [-2.22, -2.63, 7.07], [-2.22, -3.9, 9.19], [4.42, -5.18, 9.17], [-0.01, -2.62, 9.17], [0.0, -3.9, 11.39], [0.0, -1.3, 11.39], [-2.22, -2.6, 11.39], [-2.16, -3.9, 13.62], [-2.15, -1.31, 13.59], [0.07, -2.59, 13.69], [-0.03, -3.9, 15.89], [-0.05, -1.29, 15.99], [-2.29, -2.62, 15.86], [-2.02, -3.9, 18.22], [-1.95, -1.32, 17.92], [0.28, -2.62, 18.08], [4.43, -3.9, 7.0], [-2.22, -5.18, 7.07], [2.22, -2.63, 7.07], [2.21, -3.9, 9.19], [-4.45, -5.18, 9.17], [4.42, -2.62, 9.17], [4.43, -3.9, 11.39], [-2.22, -5.2, 11.39], [2.22, -2.6, 11.39], [2.24, -3.9, 13.56], [-4.36, -5.19, 13.54], [-2.15, -6.5, 13.59], [4.46, -3.9, 15.75], [-2.29, -5.19, 15.86], [2.14, -2.62, 15.68], [2.48, -3.91, 17.87], [-4.21, -5.24, 17.76], [-1.95, -6.48, 17.92], [-4.44, -3.9, 7.0], [2.22, -5.18, 7.07], [-0.0, -6.53, 7.07], [6.64, -3.9, 9.19], [-0.01, -5.18, 9.17], [-4.45, -2.62, 9.17], [-4.43, -3.9, 11.39], [2.22, -5.2, 11.39], [-0.0, -6.51, 11.39], [-6.61, -3.9, 13.64], [0.07, -5.22, 13.69], [-4.36, -2.61, 13.54], [-4.46, -3.9, 15.73], [2.14, -5.19, 15.68], [-0.05, -6.52, 15.99], [-6.45, -3.9, 18.27], [0.28, -5.18, 18.07], [-4.21, -2.56, 17.77], [5.76, -3.88, 31.4], [-1.99, -1.93, 30.14], [-3.09, -3.89, 27.99], [5.79, -3.89, 26.75], [-1.98, -1.94, 24.62], [-3.13, -3.87, 23.32], [6.17, -3.89, 21.02], [-1.98, -1.74, 20.17], [2.44, -5.83, 31.4], [-5.32, -3.88, 30.14], [0.24, -1.94, 27.99], [2.46, -5.84, 26.75], [-5.3, -3.89, 24.62], [0.24, -1.95, 23.38], [2.52, -5.83, 21.48], [-4.26, -3.89, 19.78], [2.44, -1.93, 31.4], [1.33, -3.88, 30.14], [0.24, -5.84, 27.99], [2.46, -1.93, 26.75], [1.35, -3.89, 24.62], [0.24, -5.83, 23.38], [2.52, -1.97, 21.48], [1.18, -3.86, 20.08], [-0.89, -3.88, 31.4], [-1.99, -5.83, 30.14], [3.56, -3.89, 27.99], [-0.86, -3.89, 26.75], [-1.98, -5.84, 24.62], [3.54, -3.88, 23.34], [-0.97, -3.89, 21.32], [-1.97, -6.05, 20.17]], "relaxed_positions_A": [[-0.0, -3.9, 7.0], [-0.0, -1.28, 7.07], [-2.22, -2.63, 7.07], [-2.22, -3.9, 9.19], [4.42, -5.18, 9.17], [-0.01, -2.62, 9.17], [0.0, -3.9, 11.39], [0.0, -1.3, 11.39], [-2.22, -2.6, 11.39], [-2.21, -3.9, 13.63], [-2.22, -1.31, 13.62], [-0.0, -2.59, 13.63], [-0.0, -3.9, 15.84], [0.03, -1.27, 15.92], [-2.21, -2.62, 15.91], [-2.21, -3.9, 18.17], [-2.2, -1.31, 17.98], [0.01, -2.62, 17.95], [4.43, -3.9, 7.0], [-2.22, -5.18, 7.07], [2.22, -2.63, 7.07], [2.21, -3.9, 9.19], [-4.45, -5.18, 9.17], [4.42, -2.62, 9.17], [4.43, -3.9, 11.39], [-2.22, -5.2, 11.39], [2.22, -2.6, 11.39], [2.22, -3.9, 13.58], [-4.43, -5.2, 13.56], [-2.22, -6.49, 13.62], [4.48, -3.9, 15.83], [-2.21, -5.18, 15.91], [2.25, -2.62, 15.74], [2.23, -3.9, 17.96], [-4.46, -5.27, 17.81], [-2.2, -6.5, 17.98], [-4.44, -3.9, 7.0], [2.22, -5.18, 7.07], [-0.0, -6.53, 7.07], [6.64, -3.9, 9.19], [-0.01, -5.18, 9.17], [-4.45, -2.62, 9.17], [-4.43, -3.9, 11.39], [2.22, -5.2, 11.39], [0.0, -6.51, 11.39], [-6.65, -3.9, 13.63], [-0.0, -5.21, 13.63], [-4.43, -2.6, 13.56], [-4.42, -3.9, 15.77], [2.25, -5.18, 15.73], [0.03, -6.53, 15.92], [-6.61, -3.9, 18.28], [0.01, -5.18, 17.95], [-4.47, -2.53, 17.81], [5.85, -3.88, 31.63], [-1.9, -1.93, 30.38], [-2.99, -3.89, 28.22], [5.88, -3.89, 26.98], [-1.88, -1.94, 24.86], [-2.98, -3.89, 23.65], [6.17, -3.89, 21.05], [-1.92, -1.82, 20.22], [2.53, -5.83, 31.63], [-5.22, -3.88, 30.38], [0.33, -1.94, 28.22], [2.56, -5.84, 26.98], [-5.21, -3.89, 24.86], [0.34, -1.96, 23.61], [2.59, -5.8, 21.65], [-4.37, -3.89, 19.76], [2.53, -1.93, 31.63], [1.43, -3.88, 30.38], [0.33, -5.84, 28.22], [2.56, -1.94, 26.98], [1.44, -3.89, 24.86], [0.34, -5.82, 23.61], [2.6, -1.99, 21.65], [1.46, -3.89, 20.47], [-0.8, -3.88, 31.63], [-1.9, -5.83, 30.38], [3.66, -3.89, 28.22], [-0.77, -3.89, 26.98], [-1.88, -5.84, 24.86], [3.6, -3.89, 23.5], [-0.82, -3.89, 21.46], [-1.92, -5.97, 20.22]], "largest_force_eV_per_A": 0.064}, "notes_on_the_results": {"warnings": ["As has few states at its Fermi level, which its faces, strain or doping can therefore move, and it's calculated without spin–orbit coupling."]}, "run_times": ["structure search with the learned potential PET-MAD and D3 (86 atoms): 144 s on 16 vCPUs (AMD EPYC).", "r²SCAN+rVV10 relaxation of a slab in our DFT code, 3 runs (32 to 86 atoms): 51 to 530 s each on 16 vCPUs (AMD EPYC, Intel Xeon).", "r²SCAN+rVV10 single point of a slab in our DFT code (86 atoms): 282 s on 60 vCPUs (Intel Xeon).", "r²SCAN+rVV10 single point of a slab in our DFT code, 2 runs (32 to 54 atoms): 96 to 158 s each on 16 vCPUs (AMD EPYC, Intel Xeon)."]}